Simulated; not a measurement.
{"formula": "La3NiGa3Ge2", "space_group": "P-62m", "property": "optical response and colour of a metal", "method": {"name": "r²SCAN", "program": "dft", "known_error": "In our tests on 21 metals, its reflectance near 633 nm missed the measured one by 4 percentage points in the median, but by 19 to 28 in copper, TiN and AuAl₂, and in an earlier test by 38 in VN."}, "notes": ["The spectrum is that of independent particles, without local fields or spin–orbit coupling. The free electrons' damping isn't calculated, but taken as 0.1 eV. The transitions between bands are smeared by 0.1 eV, and their lifetimes, which would smooth peaks and dips, are left out.", "A reflectance is a flat surface's at normal incidence, and the colour is that of its mirror reflection in daylight. They and ε are means over polarisations. The film is free-standing and has that mean ε, and the sunlight is AM1.5G. The sphere is far smaller than the wavelength, and a value for a range is a mean over photon energy. The dip is the lowest clear local minimum from 390 to 750 nm, and its place is only rough.", "r²SCAN misplaces the f levels of La, so the transitions from or to them are unreliable.", "The lowest plasmon is taken as the first energy at which ε₁ rises through zero with an ε₂ under 2, or under 5 if that zero is sharp. The strongest peak of energy loss can lie far higher. Over 8 eV ε₁ often grazes zero, so the plasmon can be many eV wide, and another zero could have counted. Its energy hasn't been tested against measurement."], "structure": {"cell": {"a": 7.3, "c": 4.329}, "sites": [["La", "3f", 0.3969, 0, 0], ["Ni", "1a", 0, 0, 0], ["Ga", "3g", 0.7824, 0, 0.5], ["Ge", "2d", "1/3", "2/3", 0.5]], "relaxed_in": "r²SCAN", "starting_structure": "a calculated one from the Alexandria database"}, "values": {"unscreened_plasma_energy_of_free_electrons_eV": 2.94, "least_unscreened_plasma_energy_over_polarisations_eV": 2.86, "polarisation_of_plasmon_and_onset": "none, as they are those of the mean ε", "lowest_plasmon_eV": 13.66, "interband_onset_eV": null, "reflectance_percent": {"450 nm": 56, "550 nm": 54, "633 nm": 56, "650 nm": 55}, "permittivity_at_633_nm": {"ε1": 5.5, "ε2": 29}, "dip_in_reflectance": {"wavelength_nm": 520, "reflectance_percent": 50}, "interband_ε2": {"0.5 eV": 25, "0.75 eV": 23, "1 eV": 26, "1.25 eV": 23, "1.5 eV": 30, "2 eV": 29, "3 eV": 18, "5 eV": 6.5}, "colour_CIELAB": {"L*": 78, "a*": 4, "b*": -1, "C*": 5}, "sunlight_absorbed_by_an_opaque_piece_percent": 45, "daylight_through_a_10_nm_film_percent": 19, "width_of_hyperbolic_range_eV": 0.0, "absorption_of_a_small_sphere_in_water_um2_per_um3": {"400 to 700 nm": 11, "700 to 1350 nm": 3.9}, "mean_interband_ε2_from_800_to_2500_nm": 25}, "ground_state": {"method": "r²SCAN", "program": "dft", "energy_above_hull_meV_per_atom": 107, "magnetic_order": "none"}, "notes_on_the_results": {"notes": ["The free electrons' plasma energy is 2.94 eV (2.9 across c and 3.1 along c). The mean ε₁ first rises through zero at 0.55 eV, but with an ε₂ of 29 that is too damped to count as a plasmon. The lowest zero that is sharp, or has little loss, is the plasmon at 13.66 eV.", "Up to 8 eV, the mean ε₂ of the transitions between bands has a local peak of 31 at 1.6 eV. It is already over 1 at 0.3 eV, the lowest energy that is looked at, so no onset is given. A clear window, in which it stays under 1 just above the plasmon, is looked for only where the plasmon lies under 5 eV.", "At 633 nm, by axis, ε is 5.5 + 35i across c and 5.5 + 17i along c. Depending on the polarisation, it reflects 60% across c and 47% along c, a contrast of 14 points by the unrounded values.", "The absorption of a small sphere of it in water has no strong, clear peak between 0.5 and 5 eV, but rises to 77 μm² per μm³ by 5 eV. The sphere's plasmon needs ε₁ near −3.5 and a small ε₂.", "From 2.62 eV to 3.16 eV, ε₁ is negative for one polarisation and positive for another, and that is the widest of several such stretches. But to count as hyperbolic it has to be larger in size than ε₂ in both, and no such range is 0.05 eV wide. Within that stretch it comes nearest at 2.85 eV, where ε is −6.3 + 22i across c and 4.5 + 16i along c."]}, "run_times": {"this_property": ["r²SCAN single point with independent-particle optics (9 atoms, 360 k-points, 159 bands, k·p interpolation between the k-points): 2.3 min on 4 vCPUs (Intel Xeon)."]}}